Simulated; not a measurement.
{"formula": "NaAl2O2(PO4)", "space_group": "C2/c", "property": "electric field gradients and quadrupole couplings", "method": {"name": "r²SCAN", "program": "dft", "known_error": "In our tests on 74 crystals, 83 quadrupole couplings of various elements lay typically 10% from the measured ones, and within 25% four times in five, though small ones can be far off."}, "notes": ["The gradients are for atoms at rest. Vzz is the tensor's principal value of largest size. A coupling is the size of eQVzz/h, for the isotope's tabulated quadrupole moment Q (Stone, IAEA, INDC(NDS)-0833, 2021). A site's number counts its element's sites in the structure's order.", "The remaining notes are on the crystal's structure and ground state.", "The gap in r²SCAN is typically 20 to 30% too narrow, by our tests."], "caution": "Some of these results are doubtful; see the notes after them.", "structure": {"cell": {"a": 8.484, "b": 10.625, "c": 5.627, "beta": 114.45}, "sites": [["Na", "4e", 0, 0.1006, 0.25], ["Al", "8f", 0.1285, 0.4212, 0.1554], ["P", "4e", 0, 0.8097, 0.25], ["O", "8f", 0.0857, 0.267, 1.0005], ["O", "8f", 0.1234, 0.4447, 0.4657], ["O", "8f", 0.132, 0.1023, 0.7115]], "relaxed_in": "r²SCAN", "starting_structure": "a calculated one from the Alexandria database"}, "values": {"sites": {"Na": {"Vzz_1e21_V_per_m2": -1.01, "asymmetry": 0.78, "isotope": "23Na", "quadrupole_coupling_size_MHz": 2.53, "highest_NQR_line_MHz": 1.39}, "Al": {"Vzz_1e21_V_per_m2": -1.68, "asymmetry": 0.41, "Vzz_axis": "at 42° to its shortest bond (to O)", "isotope": "27Al", "quadrupole_coupling_size_MHz": 5.96, "highest_NQR_line_MHz": 1.73}, "P": {"Vzz_1e21_V_per_m2": -0.22, "asymmetry": 0.3}, "O1": {"Vzz_1e21_V_per_m2": 10.6, "asymmetry": 0.43, "isotope": "17O", "quadrupole_coupling_size_MHz": 6.56, "highest_NQR_line_MHz": 1.9}, "O2": {"Vzz_1e21_V_per_m2": 3.46, "asymmetry": 0.83, "isotope": "17O", "quadrupole_coupling_size_MHz": 2.14, "highest_NQR_line_MHz": 0.582}, "O3": {"Vzz_1e21_V_per_m2": 9.65, "asymmetry": 0.23, "isotope": "17O", "quadrupole_coupling_size_MHz": 5.97, "highest_NQR_line_MHz": 1.77}}}, "ground_state": {"method": "r²SCAN", "program": "dft", "energy_above_hull_meV_per_atom": 41, "magnetic_order": "none"}, "notes_on_the_results": {"notes": ["By Löwdin's projections, Al's p orbital along the axis of Vzz holds 0.39 electrons, and the two across it 0.41 each on average. These counts move charge from anions to cations, so they compare only between sites with like neighbours, and to about 0.03 electron. In our tests an imbalance of under 0.2 electron followed the gradient poorly.", "Where the asymmetry is near 1, Vzz's sign and axis say little."]}, "run_times": {"this_property": ["r²SCAN single point with electric field gradients (20 atoms, 175 k-points): 4 s on 16 vCPUs (AMD EPYC).", "r²SCAN single point (20 atoms, 175 k-points): 22 s on 16 vCPUs (Intel Xeon).", "Together these used 6.9 vCPU-minutes."]}}